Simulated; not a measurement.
{"formula": "Mg4Bi2N", "space_group": "I4/mmm", "property": "relaxed structure and formation energy", "method": {"name": "r²SCAN", "program": "dft", "known_error": "On compounds other than oxides and halides in our tests, it missed measured formation enthalpies by 0.06 eV per atom and volumes by 1.6% on average. Its competing phases and elements may have used any of our builds. Put on one zero, their energies agreed within 0.13 meV per atom in nine of ten, but about one magnetic run in fifty ended in another state."}, "notes": ["A learned potential took the relaxation's first steps, and DFT finished it. No distortion of lower symmetry was looked for, except any that an order of spins or orbitals brings, so the crystal may be unstable against one.", "The values with spin–orbit coupling rest on a further run, with no atom moved. All the others leave it out.", "The hull is built from a list of measured and predicted phases of these elements, in the same method. Most of those were relaxed by a learned potential and then loosely by DFT, which in a few left the potential's cell as it was.", "Without spin–orbit coupling, which lowers free atoms of Tl, Pb, Bi and Po, the cohesive energy is too high.", "The states at the Fermi level are averaged over about 0.1 eV.", "A label such as Mg1 counts that element's sites, in the structure's order.", "The formation energy is relative to hcp Mg, rhombohedral Bi and N₂ molecules.", "Our list of phases has no other structure of this formula, so none was compared."], "structure": {"cell": {"a": 4.362, "c": 14.972}, "sites": [["Mg", "4c", 0, 0.5, 0], ["Mg", "4e", 0, 0, 0.1425], ["Bi", "4e", 0, 0, 0.3444], ["N", "2a", 0, 0, 0]], "relaxed_in": "r²SCAN", "before_relaxation": {"source": "a calculated one from the Alexandria database", "space_group": "I4/mmm", "cell": {"a": 4.387, "c": 15.258}, "sites": [["Mg", "4c", 0, 0.5, 0], ["Mg", "4e", 0, 0, 0.1408], ["Bi", "4e", 0, 0, 0.3413], ["N", "2a", 0, 0, 0]]}}, "values": {"formation_energy_eV_per_atom": -0.477, "energy_above_hull_meV_per_atom": 55, "cohesive_energy_eV_per_atom": 2.79, "band_gap_eV": 0.0, "states_at_fermi_level_per_eV_per_atom": 0.36, "unenhanced_sommerfeld_coefficient_mJ_per_K2_per_mol_of_atoms": 0.86, "density_g_per_cm3": 6.17, "volume_Å3_per_atom": 20.35, "magnetic_order": "none", "formation_energy_with_spin_orbit_eV_per_atom": -0.484, "band_gap_with_spin_orbit_eV": 0.0, "states_at_fermi_level_with_spin_orbit_per_eV_per_atom": 0.2, "dimensions_of_bonding": 3, "is_polar": false, "nearest_neighbours_Å": {"Mg–N": 2.13, "Mg–Bi": 3.02}, "neighbours": {"Mg1": "2 N at 2.18 Å (180° apart), 8 Mg (4 at 3.05 and 4 at 3.08 Å) and 4 Bi at 3.19 Å", "Mg2": "1 N at 2.13 Å, 5 Bi (1 at 3.02 and 4 at 3.09 Å) and 4 Mg at 3.05 Å", "Bi": "9 Mg (1 at 3.02, 4 at 3.09 and 4 at 3.19 Å)", "N": "6 Mg (2 at 2.13 and 4 at 2.18 Å) [NMg₆ octahedron]"}, "lowest_mixture_of_other_formulas": [{"formula": "Mg3BiN", "space_group": "Pm-3m", "share_of_atoms": 0.714, "formation_energy_eV_per_atom": -0.635, "structure_is_by_analogy": true}, {"formula": "Mg3Bi2", "space_group": "Ia-3", "share_of_atoms": 0.238, "formation_energy_eV_per_atom": -0.324, "structure_is_from": "the Materials Project"}, {"formula": "Bi", "share_of_atoms": 0.048}], "energy_above_that_mixture_meV_per_atom": 55}, "notes_on_the_results": {"notes": ["No lower state came from starting with parallel or opposed spins."]}, "run_times": {"relaxation_and_ground_state": ["The learned potential PET-MAD, first guess at the structure, which DFT may not use (7 atoms): 17 s on 4 vCPUs (AMD EPYC).", "r²SCAN single point, 9 runs: from 6 s (7 atoms, 243 k-points, light settings) to 23 s (14 atoms, 128 k-points, spin-polarised, light settings) on 4 vCPUs (Intel Xeon), summing to 2.2 min.", "r²SCAN single point, 2 runs (14 atoms, 128 k-points, spin-polarised, light settings): 10 s each on 16 vCPUs (Intel Xeon).", "r²SCAN relaxation (7 atoms, 288 k-points, 5 steps): 16 s on 4 vCPUs (Intel Xeon).", "r²SCAN single point with band energies (7 atoms, 400 k-points, bands at 172 k-points): 20 s on 4 vCPUs (Intel Xeon).", "r²SCAN single point with density of states (7 atoms, 147 k-points, 1,176-point k-mesh for the density of states): 8 s on 4 vCPUs (AMD EPYC).", "r²SCAN+SOC single point with density of states (7 atoms, 147 k-points, 1,176-point k-mesh for the density of states): 13 s on 16 vCPUs (Intel Xeon).", "Together these used 22 vCPU-minutes."]}}